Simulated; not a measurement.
{"formula": "Mg14GaAl", "space_group": "Amm2", "property": "electric field gradients and quadrupole couplings", "method": {"name": "r²SCAN", "program": "dft", "known_error": "In our tests on 74 crystals, 83 quadrupole couplings of various elements lay typically 10% from the measured ones, and within 25% four times in five, though small ones can be far off."}, "notes": ["The gradients are for atoms at rest. Vzz is the tensor's principal value of largest size. A coupling is the size of eQVzz/h, for the isotope's tabulated quadrupole moment Q (Stone, IAEA, INDC(NDS)-0833, 2021). A site's number counts its element's sites in the structure's order."], "caution": "Some of these results are doubtful; see the notes after them.", "structure": {"cell": {"a": 10.11, "b": 6.315, "c": 10.804}, "sites": [["Mg", "2a", 0, 0, 0], ["Mg", "2a", 0, 0, 0.4997], ["Mg", "4c", 0.2531, 0, 0.168], ["Mg", "4c", 0.2525, 0, 0.6677], ["Mg", "4d", 0, 0.2499, 0.252], ["Mg", "4e", 0.5, 0.2497, 0.7476], ["Mg", "8f", 0.2616, 0.2494, 0.9207], ["Ga", "2b", 0.5, 0, 0.0032], ["Al", "2b", 0.5, 0, 0.5029]], "relaxed_in": "r²SCAN", "starting_structure": "a calculated one from the Alexandria database"}, "values": {"sites": {"Mg1": {"Vzz_1e21_V_per_m2": null}, "Mg2": {"Vzz_1e21_V_per_m2": -0.12, "asymmetry": 0.21, "isotope": "25Mg", "quadrupole_coupling_size_MHz": 0.589, "highest_NQR_line_MHz": 0.175}, "Mg3": {"Vzz_1e21_V_per_m2": 0.27, "asymmetry": 0.2, "isotope": "25Mg", "quadrupole_coupling_size_MHz": 1.29, "highest_NQR_line_MHz": 0.383}, "Mg4": {"Vzz_1e21_V_per_m2": 0.14, "asymmetry": 0.27, "isotope": "25Mg", "quadrupole_coupling_size_MHz": 0.687, "highest_NQR_line_MHz": 0.203}, "Mg5": {"Vzz_1e21_V_per_m2": 0.26, "asymmetry": 0.38, "isotope": "25Mg", "quadrupole_coupling_size_MHz": 1.24, "highest_NQR_line_MHz": 0.361}, "Mg6": {"Vzz_1e21_V_per_m2": 0.41, "asymmetry": 0.94, "isotope": "25Mg", "quadrupole_coupling_size_MHz": 1.97, "highest_NQR_line_MHz": 0.528}, "Mg7": {"Vzz_1e21_V_per_m2": 0.18, "asymmetry": 0.77, "isotope": "25Mg", "quadrupole_coupling_size_MHz": 0.89, "highest_NQR_line_MHz": 0.244}, "Ga": {"Vzz_1e21_V_per_m2": 2.09, "asymmetry": 0.21, "isotope": "69Ga", "quadrupole_coupling_size_MHz": 8.65, "highest_NQR_line_MHz": 4.36}, "Al": {"Vzz_1e21_V_per_m2": 1.17, "asymmetry": 0.23, "Vzz_axis": "along b (towards a neighbouring Ga)", "isotope": "27Al", "quadrupole_coupling_size_MHz": 4.14, "highest_NQR_line_MHz": 1.23}}}, "ground_state": {"method": "r²SCAN", "program": "dft", "energy_above_hull_meV_per_atom": 34, "magnetic_order": "none"}, "notes_on_the_results": {"notes": ["In 10²¹ V/m², Vzz comes out as +0.1 (asymmetry 0.98) at Mg1. That isn't given as a value, since it changes much with the k-points.", "By Löwdin's projections, Al's p orbital along the axis of Vzz holds 0.84 electrons, and the two across it 1.21 each on average. These counts move charge from anions to cations, so they compare only between sites with like neighbours, and to about 0.03 electron. In our tests such counts followed large changes of a gradient, but not always those of about 10%.", "At Mg2, Mg3, Mg4, Mg5, Mg6, Mg7 and Ga, a coarser mesh of k-points may change the gradient by up to a quarter, or by 0.04 × 10²¹ V/m² where it is small.", "Where the asymmetry is near 1, Vzz's sign and axis say little."]}, "run_times": {"this_property": ["r²SCAN single point with electric field gradients, 2 runs (16 atoms): 25 s (288 k-points) and 26 s (600 k-points) on 16 vCPUs (Intel Xeon).", "r²SCAN single point (16 atoms, 640 k-points): 50 s on 16 vCPUs (Intel Xeon).", "Together these used 27 vCPU-minutes."]}}